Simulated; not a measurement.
{"formula": "AgZn2GaO4", "space_group": "I-42m", "property": "point defect", "of": {"defect": "Zn vacancy"}, "method": {"name": "r²SCAN supercell at one k-point, searched from several starting structures in PBEsol, corrected for its size, and set against HSE06's band edges", "program": "VASP 6.6.1, with our DFT code for the band edges and the permittivity, and pydefect 0.10.1 for the correction"}, "notes": ["Charges from +2 to −2 were calculated, in a supercell of 64 atoms whose images lie 9.7 Å apart. There, at one mean-value k-point, away from Γ, VASP relaxed 26 defect structures with PBEsol, and then, with r²SCAN, the best at each charge that the defect held. A relaxation stops, often at its first step in the second functional, once it is predicted to gain under 4 meV more in the first or 8 meV in the second, and that gain is counted. One that runs out of steps may have up to 50 meV left. The size correction (after Kumagai and Oba) uses a static permittivity of 9.4 to 10.9 by axis.", "At a charge of 0 or above, the vacancy's holes can bond the anions around it in many ways. So further starting structures brought those anions together, or moved one towards the empty site. The most promising new structures, if any, were also relaxed in r²SCAN, and count where it finds them clearly lower. A still lower one isn't ruled out.", "Each charge's spin was chosen at a k-point that splits degenerate levels, and in PBEsol unless another came close there, so a higher one may be the true one.", "The remaining notes are on the crystal's structure and ground state.", "r²SCAN puts Cu's and Ag's filled d levels too high, so such a compound's gap is typically 0.8 to 1.5 eV too narrow, and can close."], "caution": "Some of these results are doubtful; see the notes after them.", "structure": {"cell": {"a": 4.84, "c": 8.588}, "sites": [["Ag", "2a", 0, 0, 0], ["Zn", "4d", 0, 0.5, 0.25], ["Ga", "2b", 0, 0, 0.5], ["O", "8i", 0.2091, 0.2091, 0.3637]], "relaxed_in": "r²SCAN", "starting_structure": "a calculated one from the Alexandria database"}, "values": {"host_band_gap_eV": 1.65, "stable_charges": null, "transition_levels": [{"charges": "0/-1", "above_valence_band_eV": null, "below_conduction_band_eV": null}], "formation_energy_with_fermi_level_at_valence_band_top_eV": {"0": null, "-1": null, "-2": 4.84}, "formation_energy_with_fermi_level_in_mid_gap_eV": null, "growth_for_these_energies": {"chemical_potentials_from_elements_at_0_K_eV": {"Zn": -2.71}, "in_equilibrium_with": ["the phases into which the crystal would decompose, in its place", "elemental Ag", "solid ZnO from the Materials Project", "solid AgGaO₂ from the Materials Project", "solid ZnGa₂O₄ from the Materials Project"]}, "unpaired_electrons": {"0": 2, "-1": null}}, "ground_state": {"method": "r²SCAN", "program": "our DFT code", "energy_above_hull_meV_per_atom": 79, "magnetic_order": "none"}, "notes_on_the_results": {"notes": ["Aligned by the mean electrostatic potential, HSE06's valence-band top lies 0.85 eV below r²SCAN's, and its conduction-band bottom 0.36 eV above r²SCAN's, whose gap is 0.44 eV with the supercell's settings. Unless it is said below, a deep level stays put while those edges move, so its depth changes by that edge's shift.", "It isn't known whether the defect can turn positive.", "At a charge of −1, with one unpaired electron and 76% of the atoms' spin on four Ag and four O, its 4 nearest O (at first 1.99 Å away) move about 0.2 Å outwards. At a charge of 0, with two unpaired electrons and 59% of the atoms' spin on four Ag and two O, its 4 nearest O (at first 1.99 Å away) move about 0.15 Å outwards.", "By these energies the crystal can't form from O₂ at 1000 K and 1 bar (−1.10 eV for O), so, of the growths that its competing phases allow, the one that needs the least of that gas is taken, whether or not it is the best. These energies put the crystal 79 meV per atom above its competing phases of other formulas, so it is taken as level with them, which narrows the chemical potentials' range or fixes them.", "This method gives each carrier all of its band edge's move from r²SCAN to HSE06, or none of it, though a carrier may really take a part. Carriers that several atoms near the defect share are given none, which may leave the calculated state too low at a charge of +2, +1, 0 and −1. Carriers in a wide orbital are given all of it, which raises the calculated state by 1.7 eV at a charge of +1, and may be too much. So the energy at a charge of +2, +1, 0 or −1 turns on that, and isn't settled. That leaves the list of stable charges, the formation energy in mid-gap and the level (0/−1) unsettled.", "With the Fermi level at the conduction-band bottom, Ag on Zn's site and a distant vacancy of Ag together seem to cost less, so there this vacancy may turn into such a pair. The closed shell at a charge of −2 didn't come out stable, but may be, since in r²SCAN the size correction and the valence-band top's move to HSE06's come to over two thirds of its level's height.", "These numbers aren't settled, and are only for information. The charges that came out stable are 0 and −1.", "No growth is in equilibrium with so unstable a crystal. Its own atoms' chemical potentials are on average 0.08 eV higher than those that are used, and one element's may be many times that, which would shift the formation energies, but not the levels.", "Separate calculations, on this crystal or similar ones, suggest that, at a charge of +1, −1 or −2, the vacancy may have a lower structure than this search found, in which an atom of another element has left its own site for the empty one. So the values that this is estimated to change most aren't given, and others may be off by some tenths of an eV. The other values and notes are for the structures that were found, which may persist behind a barrier that wasn't calculated."], "on_the_method": {"known_error": "This sort of defect wasn't checked systematically, but donors' levels deeper than 0.1 eV were 0.4 eV from measured ones on average, and anion vacancies' 0.6 eV; formation energies were 0.5 eV off for Schottky and Frenkel pairs, nearly all in halides, and a like calculation of neutral oxygen vacancies was 0.8 eV off."}}, "run_times": {"this_property": ["Our DFT code, r²SCAN single point (8 atoms, 5×5×5 k-mesh): 4 s on 4 vCPUs (AMD EPYC 9R45).", "Our DFT code, HSE06 single point (8 atoms, 6×6×6 k-mesh): 22 s on 16 vCPUs (AMD EPYC).", "Our DFT code, r²SCAN single point with band energies (8 atoms, 6×6×6 k-mesh, bands at 4 k-points): 7 s on 4 vCPUs (AMD EPYC).", "Our DFT code, r²SCAN DFPT Γ-point phonons, permittivity and Born charges with their ground state (8 atoms, 432 k-points, 12×12×12 k-mesh for the density and further k-points of its own for the field's response): 2.1 min on 16 vCPUs (AMD EPYC).", "pydefect, finite-size charge corrections, 30 runs: 2 to 5 s each on 4 vCPUs, summing to 73 s.", "Its runs, timed or not, include those on the perfect crystal, and any on an element, but not those behind its hull of competing phases."]}}